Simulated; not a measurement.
{"formula": "NaIr3B2", "space_group": "P6/mmm", "property": "optical response and colour of a metal", "method": {"name": "r²SCAN", "program": "dft", "known_error": "In our tests on 21 metals, its reflectance near 633 nm missed the measured one by 4 percentage points in the median, but by 19 to 28 in copper, TiN and AuAl₂, and in an earlier test by 38 in VN."}, "notes": ["The spectrum is that of independent particles, without local fields or spin–orbit coupling. The free electrons' damping isn't calculated, but taken as 0.1 eV. The transitions between bands are smeared by 0.1 eV, and their lifetimes, which would smooth peaks and dips, are left out.", "A reflectance is a flat surface's at normal incidence, and the colour is that of its mirror reflection in daylight. They and ε are means over polarisations. The film is free-standing and has that mean ε, and the sunlight is AM1.5G. The sphere is far smaller than the wavelength, and a value for a range is a mean over photon energy. The dip is the lowest clear local minimum from 390 to 750 nm, and its place is only rough.", "The lowest plasmon is taken as the first energy at which ε₁ rises through zero with an ε₂ under 2, or under 5 if that zero is sharp. The strongest peak of energy loss can lie far higher. Over 8 eV ε₁ often grazes zero, so the plasmon can be many eV wide, and another zero could have counted. Its energy hasn't been tested against measurement."], "structure": {"cell": {"a": 5.628, "c": 2.845}, "sites": [["Na", "1a", 0, 0, 0], ["Ir", "3g", 0.5, 0, 0.5], ["B", "2c", "1/3", "2/3", 0]], "relaxed_in": "r²SCAN", "starting_structure": "a calculated one, made by putting other elements into a structure from the Materials Project or the Crystallography Open Database and relaxing it with the learned potential PET-OMat"}, "values": {"unscreened_plasma_energy_of_free_electrons_eV": 5.49, "least_unscreened_plasma_energy_over_polarisations_eV": 4.81, "polarisation_of_plasmon_and_onset": "along c", "lowest_plasmon_eV": 8.5, "interband_onset_eV": null, "reflectance_percent": {"450 nm": 42, "550 nm": 34, "633 nm": 42, "650 nm": 46}, "permittivity_at_633_nm": {"ε1": -0.96, "ε2": 6.2}, "dip_in_reflectance": {"wavelength_nm": 570, "reflectance_percent": 33}, "interband_ε2": {"0.5 eV": 7.4, "0.75 eV": 16, "1 eV": 45, "1.25 eV": 27, "1.5 eV": 11, "2 eV": 5.7, "3 eV": 10, "5 eV": 8.1}, "plasmonic_quality_−ε1/ε2_at_633_nm": 0.15, "colour_CIELAB": {"L*": 66, "a*": 5, "b*": -7, "C*": 9}, "sunlight_absorbed_by_an_opaque_piece_percent": 43, "daylight_through_a_10_nm_film_percent": 48, "width_of_hyperbolic_range_eV": 0.0, "absorption_of_a_small_sphere_in_water_um2_per_um3": {"400 to 700 nm": 20, "700 to 1350 nm": 7.8}, "mean_interband_ε2_from_800_to_2500_nm": 23}, "ground_state": {"method": "r²SCAN", "program": "dft", "energy_above_hull_meV_per_atom": 14, "magnetic_order": "none"}, "notes_on_the_results": {"notes": ["The free electrons' plasma energy is 5.49 eV (4.8 across c and 6.6 along c). The plasmon is given for light polarised along c, where the crystal conducts best. That polarisation's ε₁ first rises through zero at 1.70 eV, but with an ε₂ of 5.5 that is too damped to count as a plasmon. The lowest zero that is sharp, or has little loss, is the plasmon at 8.50 eV.", "Up to 8 eV, the mean ε₂ of the transitions between bands has local peaks of 43 at 1.0 eV, 13 at 2.6 eV, 11 at 3.9 eV and 11 at 4.8 eV. For light polarised along c, the ε₂ of the transitions between bands is already over 1 at 0.3 eV, the lowest energy that is looked at, so no onset is given. A clear window, in which it stays under 1 just above the plasmon, is looked for only where the plasmon lies under 5 eV.", "At 633 nm, by axis, ε is −3.7 + 6.7i across c and 4.4 + 5.2i along c. Depending on the polarisation, it reflects 51% across c and 24% along c, a contrast of 26 points by the unrounded values.", "Between 0.5 and 5 eV, a small sphere of it in water absorbs with its most prominent peak at 1.98 eV, where its cross-section for each volume is 25 μm² per μm³ and ε is −3.2 + 6.7i for the polarisation that absorbs most. By 5 eV that cross-section has risen further, to 54. The sphere's plasmon needs ε₁ near −3.5 and a small ε₂.", "From 6.30 eV to 6.75 eV, ε₁ is negative for one polarisation and positive for another, and that is the widest of several such stretches. But to count as hyperbolic it has to be larger in size than ε₂ in both, and no such range is 0.05 eV wide. Within that stretch it comes nearest at 6.44 eV, where ε is 1.4 + 5.2i across c and −1.4 + 8.2i along c."]}, "run_times": {"this_property": ["r²SCAN single point with independent-particle optics (6 atoms, 960 k-points, 75 bands, k·p interpolation between the k-points): 26 s on 4 vCPUs (AMD EPYC)."]}}